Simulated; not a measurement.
{"formula": "Zr2Ni3CuIn2", "space_group": "P3m1", "property": "relaxed structure and formation energy", "method": {"name": "r²SCAN", "program": "dft", "known_error": "On alloys and other crystals with few anions or none in our tests, it missed measured formation enthalpies by 0.05 eV per atom and volumes by 1.5% on average. Its competing phases and elements may have used any of our builds. Put on one zero, their energies agreed within 0.13 meV per atom in nine of ten, but about one magnetic run in fifty ended in another state."}, "notes": ["A learned potential took the relaxation's first steps, and DFT finished it. No distortion of lower symmetry was looked for, except any that an order of spins or orbitals brings, so the crystal may be unstable against one.", "The hull is built from a list of measured and predicted phases of these elements, in the same method. Most of those were relaxed by a learned potential and then loosely by DFT, which in a few left the potential's cell as it was.", "In our tests the cohesive energies of 22 transition metals missed by 0.4 eV per atom on average, and a compound carries its elements' errors in proportion.", "The states at the Fermi level are averaged over about 0.1 eV.", "A label such as Zr1 counts that element's sites, in the structure's order.", "Our list of phases has no other structure of this formula, so none was compared."], "values": {"formation_energy_eV_per_atom": -0.39, "energy_above_hull_meV_per_atom": 20, "cohesive_energy_eV_per_atom": 4.64, "band_gap_eV": 0.0, "states_at_fermi_level_per_eV_per_atom": 0.52, "unenhanced_sommerfeld_coefficient_mJ_per_K2_per_mol_of_atoms": 1.22, "density_g_per_cm3": 8.4, "volume_Å3_per_atom": 16.11, "magnetic_order": "none", "dimensions_of_bonding": 3, "is_polar": true, "nearest_neighbours_Å": {"Ni–Cu": 2.5, "Ni–In": 2.57, "Ni–Ni": 2.57, "Zr–Ni": 2.66}, "neighbours": {"Zr1": "5 Ni (1 at 2.66, 1 at 2.75 and 3 at 2.76 Å), 3 Cu at 2.82 Å and 6 In (3 at 3.16 and 3 at 3.28 Å)", "Zr2": "7 Ni (1 at 2.71, 3 at 2.78 and 3 at 2.83 Å), 1 Cu at 2.77 Å and 6 In (3 at 3.16 and 3 at 3.17 Å)", "Ni1": "4 Ni (1 at 2.57 and 3 at 2.90 Å), 3 In at 2.59 Å and 4 Zr (1 at 2.66 and 3 at 2.78 Å)", "Ni2": "3 In at 2.57 Å, 1 Ni at 2.57 Å, 4 Zr (1 at 2.75 and 3 at 2.83 Å) and 3 Cu at 2.87 Å", "Ni3": "1 Cu at 2.50 Å, 3 In at 2.61 Å, 4 Zr (1 at 2.71 and 3 at 2.76 Å) and 3 Ni at 2.90 Å", "Cu": "4 Ni (1 at 2.50 and 3 at 2.87 Å), 3 In at 2.62 Å and 4 Zr (1 at 2.77 and 3 at 2.82 Å)", "In1": "6 Ni (3 at 2.59 and 3 at 2.61 Å) and 6 Zr at 3.16 Å", "In2": "3 Ni at 2.57 Å, 3 Cu at 2.62 Å and 6 Zr (3 at 3.17 and 3 at 3.28 Å)"}, "shortest_distances_of_other_pairs_Å": {"In–In": 3.9}, "lowest_mixture_of_other_formulas": [{"formula": "ZrNiCuIn", "space_group": "F-43m", "share_of_atoms": 0.5, "formation_energy_eV_per_atom": -0.379, "structure_is_from": "Alexandria"}, {"formula": "ZrNiIn", "space_group": "Pmma", "share_of_atoms": 0.25, "formation_energy_eV_per_atom": -0.497, "structure_is_from": "Alexandria"}, {"formula": "ZrNi4In", "space_group": "F-43m", "share_of_atoms": 0.25, "formation_energy_eV_per_atom": -0.382, "structure_is_from": "the Materials Project"}], "energy_above_that_mixture_meV_per_atom": 20}, "structure": {"cell": {"a": 4.318, "c": 7.981}, "sites": [["Zr", "1a", 0, 0, 0], ["Zr", "1b", "1/3", "2/3", 0.4874], ["Ni", "1a", 0, 0, 0.3337], ["Ni", "1a", 0, 0, 0.6558], ["Ni", "1b", "1/3", "2/3", 0.1484], ["Cu", "1b", "1/3", "2/3", 0.8351], ["In", "1c", "2/3", "1/3", 0.2436], ["In", "1c", "2/3", "1/3", 0.7322]], "relaxed_in": "r²SCAN", "before_relaxation": {"source": "a calculated one from the Open Quantum Materials Database", "space_group": "P3m1", "cell": {"a": 4.346, "c": 8.006}, "sites": [["Zr", "1a", 0, 0, 0], ["Zr", "1b", "1/3", "2/3", 0.4883], ["Ni", "1a", 0, 0, 0.335], ["Ni", "1a", 0, 0, 0.6547], ["Ni", "1b", "1/3", "2/3", 0.149], ["Cu", "1b", "1/3", "2/3", 0.8367], ["In", "1c", "2/3", "1/3", 0.2434], ["In", "1c", "2/3", "1/3", 0.7342]]}}, "notes_on_the_results": {"notes": ["The formation energy is relative to ω-Zr (lower in r²SCAN than its usual form), ferromagnetic fcc Ni, fcc Cu and tetragonal In.", "No lower state came from starting with parallel or opposed spins."]}, "run_times": {"relaxation_and_ground_state": ["The learned potential PET-OMat, first guess at the structure, which DFT may not use (8 atoms): 8 s on 4 vCPUs (AMD EPYC).", "r²SCAN single point, 10 runs (8 atoms): from 8 s (320 k-points, light settings) to 25 s (972 k-points) on 4 vCPUs (AMD EPYC), summing to 2.9 min.", "r²SCAN single point, 2 runs (16 atoms, 192 k-points, spin-polarised, light settings): 16 to 17 s each on 16 vCPUs (AMD EPYC).", "r²SCAN relaxation (8 atoms, 375 k-points, 5 steps): 9 s on 16 vCPUs (AMD EPYC).", "r²SCAN single point with band energies (8 atoms, 405 k-points, bands at 202 k-points): 12 s on 16 vCPUs (AMD EPYC).", "Together these used 26 vCPU-minutes."]}}